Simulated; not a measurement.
{"formula": "AlCl2F", "space_group": "Immm", "property": "refractive index and optical absorption", "method": {"name": "r²SCAN+rVV10 by independent particles, moved to HSE06's gap, without excitons, local fields, phonons or spin–orbit coupling", "program": "dft", "known_error": "In our tests on 54 crystals with direct gaps over 1.2 eV, it missed the refractive index measured below the gap by 3% on average, while Abbe numbers were about a quarter too high, and absorption near the edge was often only half the measured."}, "notes": ["Local fields would lower the index and the absorption most for light polarised perpendicular to its layers. In our tests on four layered semiconductors, that index less the one within the layers was 0.2 to 0.6 too high, so a large birefringence may be half the real one, and a small one many times too small or of the wrong sign.", "The onsets rest on HSE06's gap, which is too narrow in such halides, and leave out excitons, which lower a real edge and so take back part of that error. In our tests on five, that gap lay from 1.5 eV under the measured edge of absorption to 0.3 above it.", "Coordinates of k are in the reciprocal axes of the conventional cell.", "The remaining notes are on the crystal's structure and ground state.", "The gap of a halide in r²SCAN+rVV10 is typically 25 to 35% too narrow, by our tests."], "structure": {"cell": {"a": 3.335, "b": 3.627, "c": 11.883}, "sites": [["Al", "2a", 0, 0, 0], ["Cl", "4j", 0.5, 0, 0.1351], ["F", "2d", 0.5, 0, 0.5]], "relaxed_in": "r²SCAN+rVV10", "starting_structure": "a calculated one, made by putting other elements into a structure from the Materials Project or the Crystallography Open Database and relaxing it with the learned potential PET-OMat"}, "values": {"refractive_index_at_long_wavelengths": 1.69, "electronic_permittivity": 2.85, "refractive_index_at_589_nm": 1.71, "refractive_index_at_589_nm_by_polarisation": {"along a": 1.77, "along b": 1.61, "along c": 1.74}, "birefringence_at_long_wavelengths": 0.145, "birefringence_at_589_nm": 0.154, "abbe_number": 61, "onset_of_direct_absorption_at_1_per_μm_eV": 7.43, "onset_above_band_gap_eV": 0.54, "onset_of_direct_absorption_at_10_per_μm_eV": 8.0, "direct_absorption_at_589_nm_per_μm": 0, "efficiency_of_an_ideal_solar_cell_0.5_μm_thick_by_direct_absorption_percent": 0.0}, "ground_state": {"method": "r²SCAN+rVV10", "program": "dft", "energy_above_hull_meV_per_atom": 22, "magnetic_order": "none"}, "notes_on_the_results": {"notes": ["Every transition is moved up by 0.84 eV, which makes the least direct gap 6.94 eV, as in HSE06. The band gap in HSE06 is 6.90 eV, and without phonons nothing is absorbed between the two.", "The transition across r²SCAN+rVV10's least direct gap, at a point near k = (0.46, 0, 1), is forbidden or nearly so: its Kane energy 2|p|²/m is under 0.01 eV. The first transition at that point whose mean Kane energy is 1 eV or more lies 1.04 eV higher.", "Direct absorption that is under 1 per μm, but can still matter in a thick piece, begins at the least direct gap of 6.94 eV.", "Some polarisation reaches 1 per μm at 7.24 eV, and at 7.66 eV all of them do, a spread of 0.43 eV. By axis, it is first reached at 7.66 eV along a, 7.24 eV along b and 7.55 eV along c.", "Up to 14 eV, the mean ε₂, smoothed by 0.1 eV, has peaks of 5.6 at 11.1 eV and 5.6 at 12.5 eV."]}, "run_times": {"this_property": ["HSE06 single point with band energies (4 atoms, 72 k-points, bands at 2 k-points): 5 s on 16 vCPUs (AMD EPYC).", "r²SCAN+rVV10 single point with independent-particle optics (4 atoms, 240 k-points, 120-point k-mesh for the optics, 29 bands, k·p interpolation between the k-points): 27 s on 4 vCPUs (AMD EPYC).", "r²SCAN+rVV10 single point with independent-particle optics (4 atoms, 240 k-points, 1 k-point for the optics, 11 empty bands): 9 s on 4 vCPUs (AMD EPYC).", "Together these used 3.7 vCPU-minutes."]}}